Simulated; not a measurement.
{"material": "amorphous InGaZnO₄", "defect": "Sn in place of Zn", "method": "These results are calculated by density functional theory, in the hybrid HSE06 unless a key names another functional. The film is modelled by 6 periodic cells, with no surface, which were chosen from 8 for a low energy and a wide gap. First the learned potential PET-MAD-S 1.6 quenched them from the melt at about 60 K/ps, with springs to keep hot anions from pairing. r²SCAN then aged each by keeping whichever of over 100 local disturbances lowered it, and r²SCAN+rVV10 relaxed it to zero stress. Plain r²SCAN then relaxed its atoms once more. Each site is a random Zn atom of a cell. The film only relaxes about the defect, and isn't melted or annealed with it, so an impurity that was there during growth may be bonded otherwise. Our plane-wave PAW DFT code relaxed each charge at fixed volume and spin, first in r²SCAN (500 eV) from distorted starts and from the neighbouring charges' structures, and then in HSE06 (450 eV) from the best of those, at the k-point (¼, ¼, ¼), with Γ too for the band edges. Spin–orbit coupling and zero-point motion are left out. Charged cells have Kumagai and Oba's correction, and vertical levels that of Gake et al., both in our own code, with the film's dielectric constants from perturbation theory in r²SCAN, at Γ in one to three of its cells.", "known_error": "In our tests, mostly on vacancies, H and main-group guests in oxides and nitrides, a site's thermodynamic level in HSE06 moved by 0.05 eV in VASP at the same structures (root mean square), by 0.2 in a cell four times as large, and by 0.2 with 60% more starts, which moved a mean of six sites by 0.1. Most hardly moved, and a few by 1 eV or more. Those starts moved HSE06's vertical levels by 0.4 eV, and formation energies in both HSE06 and r²SCAN by 0.2, apart from two sites in Si₃N₄. Where we compared them, HSE06's gaps of such cells lay from about 1.5 eV under measured ones (SiO₂ and AlN) to about 1 over (Nb₂O₅), so whether a level near an edge is in a real film's gap isn't settled.", "check_against_measurements": "In HSE06, eleven vertical levels in amorphous oxides were 0.9 eV from measured absorption, photoemission and detrapping energies (root mean square), which misses our bar of 0.6, though an absorption also has the attraction that these leave out. The error in a change was 1.2 eV, against 2.1 for predicting none. HSE06's thermodynamic levels in two silicate glasses failed against redox potentials in melts: under 80% of pairs were in order, and changes were worse than predicting none. A melt compensates each charge and these cells don't, and the errors follow the defect's charge, by about 1 eV for each unit.", "definitions": "A level is the Fermi level at which two relaxed charges are equal in energy, whatever barrier lies between them. A vertical level keeps the atoms of its first charge, and has no attraction between electron and hole. Each method's edges are its own highest filled and lowest empty levels of the same cell with nothing added. They can be tail states, and they and the film's own traps can lie on the miscoordinated atoms that a fast quench leaves. U is the level at which a charge gains an electron less that at which it loses one. It is given only at sites where every carrier is on or beside the defect, and the spin on the Sn changes in both steps with no bond between anions made or broken, so its mean needn't be the difference of the mean levels. A carrier counts as spread if under about half of it lies in a sphere of 15 atoms' volume. So small a cell can't hold a shallow, hydrogen-like state. A state with no unpaired electron is spin-restricted. Each method has its own state of each charge, which is the lowest that it found, except that one with a spread carrier has to be 0.7 eV lower to count, and one with a carrier trapped elsewhere 0.5 eV. Charges that weren't tried can be lower, as the film itself can trap further carriers. A bond is any contact within 0.45 Å of the covalent radii's sum that no third atom bridges at over 80°. Formation energies have the Fermi level at the method's own valence edge, and exchange atoms with grey Sn and hcp Zn. They leave out what the glass itself gained, where undoing the defect shows a gain. If the Sn held all the change, its formal valence would be the charge plus 2. An atom's spin or share is that in its Voronoi cell.", "charges_tried": ["+2", "+1", "0", "−1"], "site": "5 of 6", "place_angstrom": [7.14, 4.77, 10.0], "bonds_of_the_Zn_that_was_there_in_r2scan": "O at 1.88, O at 1.95, O at 1.99, O at 1.99 Å", "the_host_cells_atoms_by_number_of_bonds_in_r2scan": {"Ga": {"4": 8, "5": 6, "6": 1}, "In": {"5": 9, "6": 6}, "O": {"3": 26, "4": 33, "5": 1}, "Zn": {"4": 9, "5": 6}}, "structure_before_relaxing_made_from_the_r2scan_host": {"lattice_angstrom": [[10.6, -0.059, 0.395], [-0.066, 11.175, 0.141], [0.393, 0.138, 10.858]], "positions_angstrom": {"Ga1": [1.38, 1.58, 4.5], "Ga2": [7.53, 7.0, 7.79], "Ga3": [9.62, 3.79, 11.62], "Ga4": [6.83, 8.03, 1.94], "Ga5": [9.24, 5.79, 5.77], "Ga6": [1.79, 3.6, 10.09], "Ga7": [7.7, 9.01, 9.91], "Ga8": [8.9, 9.95, 2.84], "Ga9": [10.63, 9.94, 10.48], "Ga10": [6.16, 10.02, 4.34], "Ga11": [10.18, 0.3, 7.82], "Ga12": [4.55, 5.73, 8.02], "Ga13": [0.6, 0.94, 1.08], "Ga14": [3.79, 7.86, 2.95], "Ga15": [2.96, 10.73, 3.1], "In16": [4.74, 8.88, 8.29], "In17": [4.04, 1.18, 6.01], "In18": [5.61, 6.95, 5.17], "In19": [6.97, 5.19, 2.85], "In20": [2.23, 6.42, 6.03], "In21": [8.05, 1.34, 9.71], "In22": [6.56, 4.03, 5.97], "In23": [4.73, 2.64, 8.94], "In24": [10.04, 5.07, 8.82], "In25": [2.7, 0.05, 8.93], "In26": [8.59, 1.82, 3.44], "In27": [10.65, 8.45, 7.77], "In28": [0.81, 7.82, 3.64], "In29": [9.82, 7.12, 0.9], "In30": [0.23, 4.5, 3.02], "O31": [0.6, 2.84, 11.37], "O32": [8.21, 6.08, 9.19], "O33": [2.21, 4.14, 2.46], "O34": [0.51, 6.43, 2.05], "O35": [2.48, 11.25, 4.87], "O36": [0.88, 3.6, 8.49], "O37": [1.32, 8.24, 10.39], "O38": [10.33, 5.34, 10.89], "O39": [8.12, 6.76, 2.06], "O40": [5.58, 7.15, 3.04], "O41": [2.74, 2.77, 5.14], "O42": [0.54, 1.57, 6.31], "O43": [2.83, 6.67, 3.99], "O44": [5.39, 4.55, 9.18], "O45": [3.86, 10.44, 7.25], "O46": [8.47, 1.33, 7.61], "O47": [1.84, 1.09, 2.49], "O48": [6.68, 8.7, 5.5], "O49": [3.15, 2.37, 10.46], "O50": [8.86, 3.96, 2.55], "O51": [7.97, 11.05, 4.67], "O52": [1.2, -0.35, -0.07], "O53": [6.78, 8.56, 8.34], "O54": [3.13, 1.77, 7.86], "O55": [9.65, 8.81, 4.06], "O56": [5.58, 0.54, 4.77], "O57": [8.51, 3.34, 10.25], "O58": [6.19, 5.92, 7.02], "O59": [2.16, 9.14, 2.52], "O60": [5.65, 2.38, 6.96], "O61": [4.06, 10.01, 10.06], "O62": [4.07, 7.58, 6.56], "O63": [4.29, 9.35, 4.07], "O64": [10.51, 2.56, 4.36], "O65": [3.48, 7.29, 1.2], "O66": [7.12, 10.67, 10.28], "O67": [7.86, 2.65, 5.19], "O68": [10.95, 5.73, 5.14], "O69": [5.98, 4.92, 0.96], "O70": [9.68, 0.44, 2.34], "O71": [9.35, 9.18, 1.2], "O72": [4.34, 11.2, 1.99], "O73": [1.4, 8.38, 5.66], "O74": [4.21, 7.08, 9.25], "O75": [0.95, 6.62, 7.83], "O76": [9.0, 7.33, 6.73], "O77": [7.11, 1.85, 1.99], "O78": [5.32, 4.84, 4.45], "O79": [6.61, 8.07, 11.09], "O80": [1.01, 10.21, 8.31], "O81": [9.51, 10.02, 7.08], "O82": [9.87, 11.61, 9.85], "O83": [7.02, 9.69, 2.68], "O84": [9.47, 8.56, 9.65], "O85": [2.6, 5.19, 10.42], "O86": [4.55, 2.83, 2.53], "O87": [6.02, 1.85, 10.33], "O88": [9.13, 4.42, 7.02], "O89": [7.72, 5.6, 4.8], "O90": [3.25, 4.88, 7.04], "Zn91": [2.38, 8.95, 0.52], "Zn92": [7.26, 0.97, 6.08], "Zn93": [3.66, 4.05, 3.83], "Zn94": [3.07, 9.4, 5.75], "Zn95": [8.57, 9.28, 5.63], "Zn96": [1.99, 3.18, 6.99], "Zn97": [5.28, 6.62, 10.97], "Zn98": [5.12, -0.26, 0.12], "Zn99": [5.55, 1.21, 2.92], "Zn100": [2.28, 5.76, 1.36], "Zn101": [5.82, 2.95, 1.01], "Zn102": [2.97, 2.49, 1.53], "Zn103": [9.54, 2.65, 6.36], "Zn104": [2.14, 6.77, 9.43], "Sn105": [7.14, 4.77, 10.0]}}, "gap_in_hse06_ev": 2.5, "gap_in_r2scan_ev": 1.34, "levels": [{"charges": "+2/+1", "above_valence_edge_in_hse06_ev": 2.87, "below_conduction_edge_in_hse06_ev": -0.37, "above_valence_edge_in_r2scan_ev": 1.95, "notes_on_hse06": ["Here it lies above the conduction edge, so charge +1 is at best metastable."]}, {"charges": "+1/0", "above_valence_edge_in_hse06_ev": 2.32, "below_conduction_edge_in_hse06_ev": 0.18, "above_valence_edge_in_r2scan_ev": 1.45, "notes_on_hse06": ["Here neither charge is the lowest anywhere in the gap."]}, {"charges": "0/−1", "above_valence_edge_in_hse06_ev": null, "below_conduction_edge_in_hse06_ev": null, "notes_on_hse06": ["Here there is no value, as a carrier is spread over the cell at charge −1."]}, {"charges": "+2/0", "above_valence_edge_in_hse06_ev": 2.6, "below_conduction_edge_in_hse06_ev": -0.09, "above_valence_edge_in_r2scan_ev": 1.7, "notes_on_hse06": ["Here it lies above the conduction edge, so charge 0 is at best metastable."]}], "vertical_levels": [{"from_charge": "+1", "to_charge": "+2", "above_valence_edge_in_hse06_ev": 1.26, "below_conduction_edge_in_hse06_ev": 1.25}, {"from_charge": "0", "to_charge": "+1", "above_valence_edge_in_hse06_ev": 1.36, "below_conduction_edge_in_hse06_ev": 1.14}], "u_by_charge_in_hse06_ev": {"+1": -0.55}, "states_in_hse06": [{"charge": "+2", "unpaired_electrons": 0, "lowest_of_the_charges_tried_at_fermi_levels": "throughout the gap", "formation_energy_in_r2scan_ev": -1.62, "correction_included_in_hse06_ev": 0.81, "bonds_of_the_added_Sn": "O at 1.95, O at 1.99, O at 1.99, O at 2.03, O at 2.13 Å", "unpaired_electrons_tried_in_either_method": [0], "starts": {"HSE06": 1, "r²SCAN": 8}, "largest_force_ev_per_angstrom": 0.013, "relaxed_positions_of_atoms_that_moved_over_0.15_angstrom": {"Ga3": [9.95, 3.87, 11.61], "Ga6": [2.02, 3.61, 10.02], "Ga10": [5.99, 9.89, 4.31], "Ga12": [4.54, 5.85, 7.83], "In18": [5.77, 6.88, 5.11], "In19": [7.1, 4.86, 2.83], "In24": [10.19, 5.11, 8.8], "In26": [8.72, 1.93, 3.45], "In30": [0.32, 4.56, 3.16], "O31": [0.83, 2.83, 11.29], "O32": [8.13, 5.95, 9.22], "O38": [10.41, 5.46, 10.84], "O39": [7.99, 6.57, 1.94], "O44": [5.4, 4.57, 8.95], "O47": [1.73, 0.99, 2.42], "O49": [3.41, 2.47, 10.49], "O50": [9.15, 3.97, 2.51], "O51": [8.22, 11.17, 4.5], "O56": [5.71, 0.45, 4.83], "O57": [8.79, 3.37, 10.25], "O62": [4.18, 7.43, 6.56], "O66": [7.01, 10.81, 10.24], "O69": [5.89, 4.94, 0.81], "O70": [9.44, 0.59, 2.01], "O72": [4.5, 11.13, 2.08], "O77": [6.94, 2.63, 2.46], "O79": [6.5, 8.35, 11.19], "O86": [4.3, 2.63, 2.62], "O87": [6.38, 2.48, 10.21], "Zn92": [7.41, 0.9, 6.0], "Zn97": [5.22, 6.81, 10.94], "Zn98": [5.15, -0.88, 0.33], "Zn99": [5.6, 1.28, 3.06], "Zn101": [5.43, 2.96, 1.15], "Zn102": [2.71, 2.51, 1.59], "Sn105": [7.11, 4.47, 9.97]}}, {"charge": "+1", "unpaired_electrons": 1, "carriers": "on or beside the defect", "formation_energy_in_r2scan_ev": 0.33, "correction_included_in_hse06_ev": 0.28, "bonds_of_the_added_Sn": "O at 1.98, O at 2.04, O at 2.07, O at 2.08 Å", "atoms_with_most_spin": [{"atom": "Sn105", "spin": 0.32}, {"atom": "O44", "spin": 0.14, "from_the_added_atom_angstrom": 2.1, "bonds": "Ga at 1.91, Sn at 2.07, In at 2.07 Å"}, {"atom": "O57", "spin": 0.1, "from_the_added_atom_angstrom": 2.1, "bonds": "Ga at 1.83, Sn at 2.08, In at 2.14 Å"}], "unpaired_electrons_tried_in_either_method": [1], "starts": {"HSE06": 1, "r²SCAN": 20}, "largest_force_ev_per_angstrom": 0.011, "relaxed_positions_of_atoms_that_moved_over_0.15_angstrom": {"Ga3": [9.83, 3.8, 11.65], "Ga4": [6.81, 7.88, 1.98], "Ga12": [4.49, 5.86, 7.84], "In18": [5.74, 6.88, 5.12], "In19": [7.08, 4.85, 2.84], "In24": [10.21, 5.19, 8.79], "O31": [0.74, 2.81, 11.32], "O39": [8.05, 6.56, 2.09], "O44": [5.19, 4.61, 9.1], "O50": [9.12, 3.94, 2.56], "O51": [8.0, 11.09, 4.5], "O57": [8.58, 3.18, 10.46], "O62": [4.16, 7.46, 6.55], "O69": [6.0, 4.87, 0.74], "O70": [9.46, 0.53, 2.1], "O72": [4.47, 11.25, 2.12], "O77": [6.94, 2.61, 2.54], "O86": [4.36, 2.8, 2.52], "Zn99": [5.5, 1.4, 3.14], "Zn101": [5.59, 2.91, 1.06], "Zn102": [2.76, 2.51, 1.57], "Sn105": [7.15, 4.51, 9.77]}}, {"charge": "0", "unpaired_electrons": 0, "carriers": "on or beside the defect", "formation_energy_in_r2scan_ev": 1.78, "bonds_of_the_added_Sn": "O at 2.03, O at 2.15, O at 2.20, O at 2.21 Å", "other_minima": [{"uncorrected_energy_over_this_in_hse06_ev": 0.9, "unpaired_electrons": 2, "carriers": "some away from the defect"}], "unpaired_electrons_tried_in_either_method": [0, 2], "starts": {"HSE06": 3, "r²SCAN": 34}, "largest_force_ev_per_angstrom": 0.031, "relaxed_positions_of_atoms_that_moved_over_0.15_angstrom": {"Ga3": [9.79, 3.77, 11.69], "Ga4": [6.79, 7.87, 1.96], "Ga12": [4.44, 5.88, 7.85], "In18": [5.74, 6.88, 5.12], "In19": [7.06, 4.85, 2.83], "In24": [10.2, 5.23, 8.8], "O39": [8.06, 6.59, 2.12], "O44": [5.02, 4.69, 9.17], "O50": [9.11, 3.96, 2.61], "O57": [8.49, 3.04, 10.69], "O62": [4.14, 7.46, 6.52], "O67": [7.95, 2.65, 5.33], "O69": [6.09, 4.84, 0.65], "O70": [9.47, 0.52, 2.15], "O72": [4.48, 11.24, 2.14], "O77": [6.94, 2.61, 2.6], "O81": [9.6, 10.05, 6.94], "O85": [2.47, 5.26, 10.47], "O86": [4.4, 2.86, 2.42], "O88": [9.29, 4.48, 7.09], "Zn99": [5.46, 1.43, 3.13], "Zn102": [2.79, 2.5, 1.53], "Zn103": [9.55, 2.65, 6.52], "Sn105": [7.18, 4.4, 9.55]}}, {"charge": "−1", "unpaired_electrons": 1, "carriers": "some spread over the cell", "bonds_of_the_added_Sn": "O at 2.02, O at 2.10, O at 2.16, In at 2.94 Å", "atoms_with_most_spin": [{"atom": "Sn105", "spin": 0.03}], "unpaired_electrons_tried_in_either_method": [1], "starts": {"HSE06": 3, "r²SCAN": 32}, "largest_force_ev_per_angstrom": 0.02, "relaxed_positions_of_atoms_that_moved_over_0.15_angstrom": {"In22": [6.42, 3.96, 5.94], "In24": [10.27, 5.26, 8.82], "O32": [8.18, 5.92, 9.08], "O39": [8.19, 6.82, 2.23], "O60": [5.55, 2.26, 6.93], "O66": [7.13, 10.62, 10.43], "O75": [1.08, 6.74, 7.83], "O88": [9.47, 4.47, 7.06], "Zn97": [5.43, 6.47, 11.01], "Zn101": [5.92, 3.03, 0.94], "Sn105": [7.36, 4.12, 8.72]}}]}